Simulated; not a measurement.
{"formula": "TiCo", "space_group": "Pm-3m", "property": "relaxed structure and formation energy", "method": {"name": "r²SCAN", "program": "dft", "known_error": "On magnetic metals in our tests, it missed measured formation enthalpies by 0.08 eV per atom and volumes by 2% on average. Its competing phases and elements may have used any of our builds. Put on one zero, their energies agreed within 0.13 meV per atom in nine of ten, but about one magnetic run in fifty ended in another state."}, "notes": ["A learned potential took the relaxation's first steps, and DFT finished it. No distortion of lower symmetry was looked for, except any that an order of spins or orbitals brings, so the crystal may be unstable against one.", "The hull is built from a list of measured and predicted phases of these elements, in the same method. Most of those were relaxed by a learned potential and then loosely by DFT, which in a few left the potential's cell as it was.", "In our tests the cohesive energies of 22 transition metals missed by 0.4 eV per atom on average, and a compound carries its elements' errors in proportion.", "The states at the Fermi level are averaged over about 0.1 eV.", "The formation energy is relative to ω-Ti (lower in r²SCAN than its usual form) and ferromagnetic fcc Co (lower in r²SCAN than its usual form).", "r²SCAN puts the magnetic metals Cr, Fe and Co too low in energy beside many of their compounds, so one that has been made can seem unstable, most of all where that element is among its competing phases. In our tests, the formation energies of CoSb, Co₂P, Zr₂Co, HfCo₂, FeGe, FeSi and Cr₃Si lay about 0.1 to 0.2 eV per atom above measured ones, but those of Pt's alloys with Cr or Fe (CrPt₃, FePt, FePt₃ and Fe₃Pt) lay about as far below.", "r²SCAN can give a metal moments that are too large, or that the real one lacks, and can choose the wrong order."], "caution": "Some of these results are doubtful; see the notes after them.", "structure": {"cell": {"a": 2.988}, "sites": [["Ti", "1a", 0, 0, 0], ["Co", "1b", 0.5, 0.5, 0.5]], "relaxed_in": "r²SCAN", "before_relaxation": {"source": "a calculated one from the Alexandria database", "space_group": "Cmcm", "cell": {"a": 2.982, "b": 17.784, "c": 4.011}, "sites": [["Ti", "4c", 0, 0.061, 0.25], ["Ti", "4c", 0, 0.8051, 0.25], ["Co", "4c", 0, 0.442, 0.25], ["Co", "4c", 0, 0.6679, 0.25]]}}, "values": {"formation_energy_eV_per_atom": -0.408, "energy_above_hull_meV_per_atom": 0, "cohesive_energy_eV_per_atom": 5.11, "band_gap_eV": 0.0, "states_at_fermi_level_per_eV_per_atom": 0.58, "unenhanced_sommerfeld_coefficient_mJ_per_K2_per_mol_of_atoms": 1.37, "density_g_per_cm3": 6.65, "volume_Å3_per_atom": 13.34, "magnetic_order": "ferromagnetic", "kind_of_order_is_decided_in_this_method": false, "net_moment_μB_per_formula_unit": 0.89, "dimensions_of_bonding": 3, "is_polar": false, "nearest_neighbours_Å": {"Ti–Co": 2.59}, "neighbours": {"Ti": "8 Co at 2.59 Å and 6 Ti at 2.99 Å", "Co": "8 Ti at 2.59 Å and 6 Co at 2.99 Å"}, "lowest_mixture_of_other_formulas": [{"formula": "Ti3Co4", "space_group": "R-3", "share_of_atoms": 0.583, "formation_energy_eV_per_atom": -0.344, "structure_is_by_analogy": true}, {"formula": "Ti3Co2", "space_group": "P4/mmm", "share_of_atoms": 0.417, "formation_energy_eV_per_atom": -0.31, "structure_is_from": "Alexandria"}], "energy_above_that_mixture_meV_per_atom": -78}, "measured": ["The measured enthalpy of formation is −0.428 eV per atom, by direct synthesis calorimetry, taken here to be of the form with space group Pm-3m (Guo and Kleppa, Journal of Alloys and Compounds, 1998).", "The measured bulk modulus is 154 GPa, by rectangular parallelepiped resonance (quoted by Bioud et al., Physics of the Solid State, 2025).", "The measured isotropic shear modulus is 54 GPa, by rectangular parallelepiped resonance (quoted by Bioud et al., Physics of the Solid State, 2025).", "The measured isotropic Young's modulus is 143 GPa, by rectangular parallelepiped resonance (quoted by Bioud et al., Physics of the Solid State, 2025).", "The measured Debye temperature is 400 K (quoted by Bioud et al., Physics of the Solid State, 2025).", "The measured melting point is 1776 K, by differential thermal analysis (Davydov et al., Metallurgical and Materials Transactions A, 2001).", "The measured elastic constants are C₁₁ = 203 GPa, C₁₂ = 129 GPa and C₄₄ = 68 GPa, at room temperature, by rectangular parallelepiped resonance (Yasuda et al., Materials Transactions, JIM, 1991).", "A measured enthalpy of formation is usually for about 298 K, and from the elements in their standard states. It includes zero-point motion and the heat that the compound and its elements take up from 0 K, which a calculated formation energy leaves out.", "Measured: band gap 0 eV (a metal, no gap).", "Measured: formation enthalpy -82.6 kJ/mol (298 K, direct synthesis calorimetry)."], "notes_on_the_results": {"notes": ["The crystal's relaxation began in space group Cmcm with 8 atoms in the primitive cell, and ended within 0.03 Å of the higher symmetry of space group Pm-3m.", "Learned potentials relaxed some other structures of this formula and put them higher, and DFT didn't calculate them. The nearest are in space groups P2_1/m and Cmcm, and are estimated to lie about 160 and 160 meV per atom higher.", "The relaxed crystal is itself among the listed phases, one from the Materials Project, and the Materials Project or the COD lists a sample in that entry's space group, which needn't be the relaxed crystal's.", "The magnetic order is undecided, since an order that lay near or below parallel spins in rougher runs has no final run on this structure."]}, "run_times": {"relaxation_and_ground_state": ["The learned potential PET-OMat, first guess at the structure, which DFT may not use (8 atoms): 8 s on 4 vCPUs (AMD EPYC).", "r²SCAN single point, 3 runs (spin-polarised): from 48 s (8 atoms, 100 k-points) to 35 min (16 atoms, 420 k-points) on 4 vCPUs (Intel Xeon), summing to 38 min.", "r²SCAN single point, 2 runs (16 atoms, 192 k-points, spin-polarised, light settings): 59 to 76 s each on 16 vCPUs (Intel Xeon).", "r²SCAN relaxation, 14 runs (spin-polarised): from 22 s (8 atoms, 400 k-points, 8 steps) to 1.8 min (16 atoms, 180 k-points, 11 steps) on 16 vCPUs, summing to 12 min.", "r²SCAN single point, 14 runs: from 11 s (8 atoms, 384 k-points, light settings) to 51 s (8 atoms, 384 k-points, spin-polarised, light settings) on 4 vCPUs (Intel Xeon), summing to 7.7 min.", "r²SCAN single point, 21 runs (spin-polarised): from 9 s to 63 s (both of those: 16 atoms, 192 k-points, light settings) on 16 vCPUs, summing to 8.1 min.", "r²SCAN relaxation, 3 runs (16 atoms, 200 k-points, spin-polarised): from 5.8 min (6 steps) to 11 min (7 steps) on 4 vCPUs (Intel Xeon), summing to 23 min.", "r²SCAN relaxation, 3 runs (16 atoms, 420 k-points, spin-polarised): from 61 s to 2.0 min (both of those: 4 steps) on 16 vCPUs (Intel Xeon), summing to 4.6 min.", "r²SCAN single point (2 atoms, 7,744 k-points, spin-polarised): 1.7 min on 4 vCPUs (Intel Xeon).", "r²SCAN single point with band energies, 2 runs (2 atoms, 7,744 k-points, bands at 962 k-points, spin-polarised): 65 to 67 s each on 4 vCPUs (Intel Xeon).", "Together these used 12 vCPU-hours."]}}